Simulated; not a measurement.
{"formula": "Ce2YN3", "space_group": "Immm", "property": "plasma frequency and Fermi velocity", "method": {"name": "r²SCAN", "program": "The DFT code and BoltzTraP2 26.3.1", "known_error": "In our tests on 28 metals, its plasma frequencies missed the measured ones by 13% in the median and were mostly too high, most of all in the magnets Fe and FeSn, at 1.7 and 2.6 times the measured."}, "notes": ["BoltzTraP2 interpolated the bands from 408 irreducible k-points. The sums over the Fermi surface are at 300 K, without spin–orbit coupling. The plasma frequency is Drude's, unscreened. All electrons are taken to have one mean free path λ, which isn't calculated. Correlations that make electrons heavier are left out.", "These are the figures of the magnetic order that is given, and can change much with that order.", "Where Ce's 4f states lie at the Fermi level, their correlation can make the real velocity and plasma frequency far lower.", "The remaining notes are on the crystal's structure and ground state.", "r²SCAN leaves the 4f electron of trivalent Ce at the Fermi level, which can make an insulator a metal. A partly filled 4f shell has several states in r²SCAN, and a calculation can end in one that is up to 0.1 eV per atom above the lowest.", "r²SCAN can give a metal moments that are too large, or that the real one lacks, and can choose the wrong order."], "caution": "The crystal's structure or ground state is in some doubt; see the notes after the results.", "values": {"plasma_frequency_eV": 2.96, "rms_fermi_velocity_1e5_m_per_s": 2.63, "resistivity_times_mean_free_path_1e-16_ohm_m2": 20.6, "lowest_plasma_frequency_eV": 2.93, "highest_plasma_frequency_eV": 2.99, "resistivity_times_mean_free_path_along_best_axis_1e-16_ohm_m2": 18.9, "resistivity_times_mean_free_path_along_worst_axis_1e-16_ohm_m2": 22.0, "spin_polarisation_of_current_percent": -46}, "structure": {"cell": {"a": 3.548, "b": 5.015, "c": 10.665}, "sites": [["Ce", "4i", 0, 0, 0.3337], ["Y", "2a", 0, 0, 0], ["N", "2d", 0.5, 0, 0.5], ["N", "4j", 0.5, 0, 0.1634]], "relaxed_in": "r²SCAN", "starting_structure": "a calculated one from the Alexandria database"}, "ground_state": {"method": "r²SCAN", "program": "dft", "energy_above_hull_meV_per_atom": 19, "magnetic_order": "ferromagnetic", "kind_of_order_is_decided_in_this_method": false}, "notes_on_the_results": {"notes": ["The plasma frequency is 2.99 eV along b, 2.96 along a and 2.93 along c, with a root mean square of 2.96.", "The resistivity times λ is 18.9 × 10⁻¹⁶ Ω m² along b, 21.3 along a and 22.0 along c, with a harmonic mean of 20.6.", "The mean plasma frequency is 1.54 eV for the majority spin and 2.52 eV for the minority spin, which add in squares. In these sums the two spins have 0.66 and 0.11 states per eV and atom, with root-mean-square velocities of 1.48 and 5.88 × 10⁵ m/s. With one relaxation time, the current's spin polarisation is 46%, in favour of the minority spin.", "The remaining notes are on the crystal's structure and ground state.", "The magnetic order is undecided, since the lowest states are too close to rank with confidence."]}, "run_times": {"this_property": ["r²SCAN single point with band energies, 3 runs (6 atoms, 1,024 k-points, spin-polarised): from 11 s (bands at 320 k-points) to 69 s (bands at 408 k-points) on 16 vCPUs, summing to 1.7 min.", "BoltzTraP2, band interpolation and Boltzmann transport, 2 runs (6 atoms, 8 bands): 5 s (408 irreducible k-points) and 6 s (162 irreducible k-points) on 4 vCPUs (AMD EPYC).", "Together these used 27 vCPU-minutes."]}}